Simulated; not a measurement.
{"formula": "Tl6SeI4", "space_group": "P4/mnc", "property": "an insulator's gap by GW with its levels iterated, and r²SCAN's screening held", "method": {"name": "evGW₀, starting from the crystal as relaxed in r²SCAN+rVV10", "program": "VASP 6.6.1; our DFT code", "as_run": ["evGW₀, by VASP on top of our DFT code's G₀W₀, on the structure that r²SCAN+rVV10 relaxed in our DFT code, without spin–orbit coupling or phonons. The levels in G are iterated, while the orbitals and the screening stay r²SCAN's."], "by_quantity": ["band gap, least direct gap: evGW₀"], "in_general": "The quasiparticle levels are put back into the Green's function until they reproduce themselves, while the orbitals and the screening stay r²SCAN's. That suits s and p semiconductors, and fails where r²SCAN's bands are poor. Spin–orbit coupling and phonons are left out. On nine simple solids it missed measured gaps, with phonons' effect removed, by 0.1 eV on average and 0.4 at worst. Our DFT code calculates the first step and VASP the further cycles. Our own scripts extrapolate the first step in plane waves and k-points, add the cycles' change, and interpolate onto denser bands."}, "notes": ["evGW₀, by VASP on top of our DFT code's G₀W₀, on the structure that r²SCAN+rVV10 relaxed in our DFT code, without spin–orbit coupling or phonons. The levels in G are iterated, while the orbitals and the screening stay r²SCAN's."], "values": {"band_gap_by_evGW₀_in_eV": 2.57, "least_direct_gap_by_evGW₀_in_eV": 2.57}, "structure": {"cell": {"a": 9.126, "c": 9.696}, "sites": [["Tl", "4e", 0, 0, 0.3064], ["Tl", "8h", 0.1106, 0.3181, 0], ["Se", "2a", 0, 0, 0], ["I", "8g", 0.1632, 0.6632, 0.25]], "relaxed_in": "r²SCAN+rVV10", "starting_structure": "a measured one from the Crystallography Open Database"}, "notes_on_the_results": {"notes": ["Band gap by evGW₀: 2.57 eV, direct, at Γ.", "Between the two edge states r²SCAN gives a gap of 1.73 eV, one step of GW from it gives 2.48 and evGW₀ gives 2.57.", "One step keeps only the share Z of the correction, 0.78 at the top and 0.80 at the bottom, and iterating the levels restores part of the rest.", "Convergence: the first step is our DFT code's, extrapolated in its k-mesh and basis, with a remainder that is fitted to higher cutoffs in small cells. What the cycles add to it is VASP's, on 2 k-points with the screening cut off at 100 eV. The numerical error is about ±0.09 eV, its largest part from the first step's extrapolations.", "Spin–orbit coupling narrows r²SCAN's gap by 0.25 eV, which isn't included."], "on_the_method": {"caveats": ["The numerical error is about ±0.09 eV, its largest part from the first step's extrapolations."], "uncertainty_of_the_calculation": {"band gap": "0.09 eV"}}}, "run_times": {"this_calculation": ["Our DFT code, G₀W₀@r²SCAN quasiparticle energies with their ground state, 3 runs (22 atoms): from 46 s (4 k-points, 1,996 bands, 100 eV screening cutoff) to 83 s (1 k-point, 4,097 bands, 165 eV screening cutoff) on 16 vCPUs (AMD EPYC), summing to 3.3 min.", "Our DFT code, G₀W₀@r²SCAN quasiparticle energies with their ground state, 2 runs (22 atoms, 1 k-point): 33 s (1,996 bands, 100 eV screening cutoff) and 63 s (2,183 bands, 105 eV screening cutoff) on 4 vCPUs (AMD EPYC).", "Our DFT code, G₀W₀@r²SCAN quasiparticle energies with their ground state (22 atoms, 1 k-point, 7,898 bands, 260 eV screening cutoff): 1.9 min on 60 vCPUs (AMD EPYC).", "Our DFT code, r²SCAN+rVV10 single point with band energies (22 atoms, 3×3×3 k-mesh, bands at 1 k-point): 21 s on 4 vCPUs (AMD EPYC).", "Our DFT code, r²SCAN single point, 2 runs (22 atoms): 13 s (3×3×3 k-mesh) and 25 s (54 k-points) on 4 vCPUs (AMD EPYC).", "Our DFT code, r²SCAN single point with band energies (22 atoms, 3×3×3 k-mesh, bands at 52 k-points): 26 s on 16 vCPUs (AMD EPYC).", "Our DFT code, r²SCAN single point with band energies (22 atoms, 3×3×3 k-mesh, bands at 5 k-points): 17 s on 4 vCPUs (AMD EPYC).", "Our DFT code, r²SCAN+SOC single point with band energies (22 atoms, 3×3×3 k-mesh, with a search for the band edges over many further k-points): 34 s on 16 vCPUs (AMD EPYC)."]}}